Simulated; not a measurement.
{"material": "R-3c ZnCO₃(10-14) on Pnma GeSe(100)", "family": "junctions of semiconductors and insulators", "design": {"substrate": "GeSe", "film": "ZnCO3", "fit": 1}, "method": "One abrupt interface between two stoichiometric slabs in vacuum, at 0 K, with the film strained to the substrate. Indices are on the axes of each space group's standard setting. Each crystal was relaxed beforehand in r²SCAN+rVV10 in VASP. The learned potential PET-MAD ranked its faces and endings, and with D3 chose the arrangement, and but for magnetic metals and some other magnets set the film's thinning and inner displacements and each slab's far face, which DFT holds as they are. r²SCAN+rVV10 in our DFT code (PAW, 480 eV, dipole correction) relaxed up to 6 Å on each side of the interface, and the same atoms of each slab alone, for up to three pairs of endings. The values are those of the pair with the highest work of separation less the cost of its two cuts, which is the potential's less what the bare slabs gain in DFT. Band edges are those of the unstrained bulk crystals in HSE06, plus any spin–orbit shift from r²SCAN in VASP, lined up by the atoms' potentials in each slab's middle, and followed to the interface along any field there.", "check_against_measurements": {"summary": "The valence offsets were compared with published measurements on 103 pairs, whatever face was measured, and the conduction offsets on 40, many of them derived from measured gaps. They were 0.91 and 0.93 eV off (root mean square). Half of the valence offsets were within 0.38 eV, but 19 missed by over 1 eV, and the worst by 3.9 eV. Sorted afterwards, those with a face that is said to be made neutral by a partly filled plane, or with a warning of a field, did no better than predicting no change, and those with a gap of over 6 eV were about 1.2 eV off. The work and the dipole are unchecked. About a fifth of the library was added after this comparison: most of its magnets, ordered alloys and semimetals, every crystal of over 24 atoms, and those with Pr, Nd or a noble gas.", "properties": {"valence offset": {"bar": "missed, with a mean error in a change of 0.92 eV, against a bar of 0.35 and 1.76 for predicting no change", "least_change_taken_as_resolved": "0.95 eV"}, "conduction offset": {"bar": "missed, with a mean error in a change of 0.70 eV, against a bar of 0.35 and 1.42 for predicting no change", "least_change_taken_as_resolved": "0.95 eV"}}}, "known_limit": "Our DFT code often warns that a k-mesh, which is shifted off Γ, lacks the crystal's symmetry. For 107 bulk crystals with that warning, the HSE06 gaps were within 0.1 eV of VASP's. Its effect on the slabs is untested.", "warnings": ["Nothing tests how far the two crystals would react in time, or whether this interface could be grown. Other faces, endings or oxygen contents can give very different values."], "caution": "Some of these results are doubtful; see the notes after them.", "substrate": {"formula": "GeSe", "space_group": "Pnma", "lattice_lengths_A": [10.904, 3.785, 4.571], "face": "(100)", "cells_in_the_ending": 1, "outer_planes_before_relaxing": "GeSe, GeSe at 2.6 Å", "on_the_relaxed_bare_face": "each element's outermost atom lies at a depth of 0.0 Å for Ge and 0.2 Å for Se", "hse06_gap_eV": 1.33, "r2scan_rvv10_gap_without_spin_orbit_coupling_eV": 1.04, "spin_orbit_coupling_included": true, "bare_ionisation_energy_eV": 4.96, "bare_electron_affinity_eV": 3.63}, "film": {"formula": "ZnCO3", "space_group": "R-3c", "lattice_lengths_A": [4.647, 4.647, 14.826], "face": "(10-14)", "cells_in_the_ending": 1, "outer_planes_before_relaxing": "O₂, Zn₂C₂O₂ at 0.8 Å, O₂ at 1.5 Å, O₂ at 2.7 Å", "on_the_relaxed_bare_face": "each element's outermost atom lies at a depth of 0.0 Å for O, 0.6 Å for C and 0.8 Å for Zn", "note": "The lattice lengths are the unstrained crystal's, and the bare levels the strained film's.", "hse06_gap_eV": 5.84, "r2scan_rvv10_gap_without_spin_orbit_coupling_eV": 4.38, "spin_orbit_coupling_included": true, "bare_ionisation_energy_eV": 8.25, "bare_electron_affinity_eV": 2.41}, "fit": "1 cell of ZnCO₃(10-14) on 2 of GeSe(100), with [1-210] along [001], in 34.6 Å² and 110 atoms; the film is strained by +3.8% and −1.6% in the plane and −0.8% along its normal", "values": {"valence_offset_eV": -3.3, "conduction_offset_eV": 1.21, "work_of_separation_J_per_m2": 0.35, "shortest_distance_across_A": 2.83, "interface_dipole_eV": -0.0, "alignment": "straddling (type I), with the lower conduction edge in GeSe and the higher valence edge in GeSe"}, "standard_errors": {}, "definitions": {"valence_offset_eV": "The film's valence edge less the substrate's.", "conduction_offset_eV": "The film's conduction edge less the substrate's.", "work_of_separation_J_per_m2": "The energy to part the interface into two relaxed slabs, with the film still strained.", "shortest_distance_across_A": "The shortest distance between an atom of the substrate and one of the film.", "interface_dipole_eV": "How far joining raises the film's levels against the substrate's, from where a common vacuum level puts them."}, "search": ["the learned potential PET-MAD, with D3's dispersion, relaxed 32 placings, and has a work of separation of 0.39 J/m² for this one", "GeSe ends, before relaxing and in one cell of its face, in GeSe, GeSe at 2.6 Å", "ZnCO₃ ends, before relaxing and in one cell of its face, in O₂, Zn₂C₂O₂ at 0.8 Å, O₂ at 1.5 Å, O₂ at 2.7 Å"], "other_endings": [], "bonding": "shortest distance across 2.83 Å (O–Ge, the film's atom first); contacts within 1.17 times their covalent radii and 0.7 Å of both atoms' shortest: none", "structure": {"cell_A": [[0.0, 4.571, 0.0], [-7.571, 0.0, 0.0], [0.0, 0.0, 60.48]], "symbols": "Ge Se Se Ge Ge Se Se Ge Ge Se Se Ge Ge Se Se Ge Ge Se Se Ge Ge Se Se Ge Ge Se Se Ge Ge Se Se Ge Ge Se Se Ge Ge Se Se Ge O O Zn Zn C C O O O O O O Zn Zn C C O O O O O O Zn Zn C C O O O O O O Zn Zn C C O O O O O O Zn Zn C C O O O O O O Zn Zn C C O O O O O O Zn Zn C C O O O O", "substrate_atoms": 40, "positions_from_the_learned_potential_A": [[-0.95, 2.82, 7.75], [-2.84, 4.54, 7.96], [-0.95, 2.26, 10.23], [-2.84, 0.55, 10.44], [-0.95, 4.04, 13.27], [-2.84, 2.34, 13.54], [-0.95, 0.05, 15.76], [-2.84, 1.75, 16.03], [-0.95, 2.82, 18.72], [-2.84, 4.52, 18.99], [-0.95, 2.23, 21.22], [-2.84, 0.53, 21.48], [-0.95, 4.04, 24.17], [-2.84, 2.34, 24.44], [-0.95, 0.05, 26.67], [-2.84, 1.75, 26.94], [-0.87, 2.87, 29.77], [-2.76, 0.02, 30.01], [-0.85, 2.31, 32.25], [-2.75, 0.63, 32.5], [-4.74, 2.82, 7.75], [-6.63, 4.54, 7.96], [-4.73, 2.26, 10.23], [-6.63, 0.55, 10.44], [-4.73, 4.04, 13.27], [-6.62, 2.34, 13.54], [-4.73, 0.05, 15.76], [-6.62, 1.75, 16.03], [-4.73, 2.82, 18.72], [-6.62, 4.52, 18.99], [-4.73, 2.23, 21.22], [-6.62, 0.53, 21.48], [-4.73, 4.04, 24.17], [-6.62, 2.34, 24.44], [-4.73, 0.05, 26.67], [-6.62, 1.75, 26.94], [-4.64, 2.87, 29.78], [-6.54, 0.01, 29.91], [-4.66, 2.3, 32.26], [-6.55, 0.56, 32.42], [-0.54, 2.57, 52.73], [-4.33, 1.14, 52.73], [-5.33, 4.19, 51.93], [-1.54, 4.09, 51.93], [-3.45, 1.79, 52.09], [-7.24, 1.92, 52.1], [-3.42, 3.08, 52.14], [-7.21, 0.63, 52.15], [-2.54, 1.18, 51.36], [-6.33, 2.53, 51.36], [-4.97, 0.22, 50.01], [-1.2, 3.48, 50.0], [-2.24, 1.83, 49.35], [-6.02, 1.88, 49.35], [-0.33, 4.14, 49.31], [-4.12, 4.14, 49.31], [-0.32, 0.84, 49.36], [-4.11, 2.86, 49.34], [-7.05, 3.5, 48.58], [-3.27, 0.2, 48.58], [-1.91, 2.5, 47.36], [-5.66, 1.22, 47.39], [-6.75, 4.14, 46.62], [-2.96, 4.14, 46.62], [-4.85, 1.85, 46.62], [-1.07, 1.85, 46.62], [-4.89, 3.13, 46.59], [-1.03, 0.57, 46.65], [-4.0, 1.21, 45.88], [-0.26, 2.49, 45.85], [-6.41, 0.21, 44.66], [-2.59, 3.5, 44.68], [-3.67, 1.85, 43.91], [-7.46, 1.85, 43.91], [-1.78, 4.14, 43.91], [-5.57, 4.14, 43.92], [-1.82, 0.85, 43.88], [-5.53, 2.86, 43.95], [-0.93, 3.5, 43.17], [-4.76, 0.2, 43.14], [-3.34, 2.5, 41.95], [-7.08, 1.22, 41.98], [-0.6, 4.14, 41.21], [-4.39, 4.14, 41.21], [-6.27, 1.85, 41.2], [-2.5, 1.85, 41.21], [-6.31, 3.13, 41.18], [-2.46, 0.57, 41.24], [-5.43, 1.21, 40.46], [-1.69, 2.49, 40.44], [-0.29, 0.2, 39.23], [-4.08, 3.51, 39.23], [-5.1, 1.87, 38.51], [-1.32, 1.83, 38.51], [-3.23, 4.14, 38.5], [-7.01, 4.14, 38.5], [-3.23, 0.84, 38.46], [-7.02, 2.86, 38.45], [-2.37, 3.48, 37.8], [-6.14, 0.22, 37.81], [-4.79, 2.51, 36.45], [-1.01, 1.19, 36.45], [-2.01, 4.08, 35.9], [-5.79, 4.18, 35.92], [-0.1, 1.8, 35.73], [-3.89, 1.91, 35.72], [-0.13, 3.09, 35.67], [-3.93, 0.61, 35.64], [-6.78, 1.14, 35.1], [-3.0, 2.55, 35.08]], "relaxed_positions_A": [[-0.95, 2.82, 7.75], [-2.84, 4.54, 7.96], [-0.95, 2.26, 10.23], [-2.84, 0.55, 10.44], [-0.95, 4.04, 13.27], [-2.84, 2.34, 13.54], [-0.95, 0.05, 15.76], [-2.84, 1.75, 16.03], [-0.95, 2.82, 18.72], [-2.84, 4.52, 18.99], [-0.95, 2.23, 21.22], [-2.84, 0.53, 21.48], [-0.95, 4.04, 24.17], [-2.84, 2.34, 24.44], [-0.95, 0.05, 26.67], [-2.84, 1.75, 26.94], [-0.86, 2.79, 29.73], [-2.75, -0.07, 30.01], [-0.83, 2.22, 32.21], [-2.73, 0.54, 32.47], [-4.74, 2.82, 7.75], [-6.63, 4.54, 7.96], [-4.73, 2.26, 10.23], [-6.63, 0.55, 10.44], [-4.73, 4.04, 13.27], [-6.62, 2.34, 13.54], [-4.73, 0.05, 15.76], [-6.62, 1.75, 16.03], [-4.73, 2.82, 18.72], [-6.62, 4.52, 18.99], [-4.73, 2.23, 21.22], [-6.62, 0.53, 21.48], [-4.73, 4.04, 24.17], [-6.62, 2.34, 24.44], [-4.73, 0.05, 26.67], [-6.62, 1.75, 26.94], [-4.64, 2.78, 29.75], [-6.54, -0.07, 29.9], [-4.65, 2.2, 32.24], [-6.54, 0.47, 32.38], [-0.56, 2.6, 52.68], [-4.34, 1.16, 52.68], [-5.34, 4.21, 51.88], [-1.56, 4.11, 51.88], [-3.47, 1.81, 52.04], [-7.26, 1.95, 52.04], [-3.44, 3.1, 52.09], [-7.22, 0.65, 52.1], [-2.56, 1.2, 51.31], [-6.35, 2.55, 51.31], [-4.99, 0.25, 49.96], [-1.21, 3.51, 49.95], [-2.25, 1.85, 49.3], [-6.04, 1.9, 49.3], [-0.35, 4.16, 49.26], [-4.13, 4.17, 49.26], [-0.34, 0.87, 49.31], [-4.13, 2.89, 49.29], [-7.07, 3.53, 48.53], [-3.28, 0.23, 48.53], [-1.93, 2.52, 47.31], [-5.67, 1.24, 47.34], [-6.76, 4.16, 46.57], [-2.97, 4.16, 46.57], [-4.86, 1.88, 46.56], [-1.09, 1.88, 46.57], [-4.9, 3.16, 46.54], [-1.05, 0.6, 46.6], [-4.02, 1.23, 45.83], [-0.28, 2.51, 45.8], [-6.43, 0.24, 44.61], [-2.6, 3.53, 44.63], [-3.69, 1.88, 43.86], [-7.47, 1.88, 43.86], [-1.79, 4.16, 43.86], [-5.59, 4.16, 43.87], [-1.83, 0.87, 43.83], [-5.55, 2.88, 43.89], [-0.95, 3.52, 43.12], [-4.78, 0.23, 43.09], [-3.36, 2.52, 41.9], [-7.1, 1.24, 41.92], [-0.62, 4.16, 41.16], [-4.4, 4.16, 41.16], [-6.29, 1.88, 41.15], [-2.52, 1.88, 41.16], [-6.33, 3.16, 41.13], [-2.48, 0.6, 41.19], [-5.45, 1.23, 40.41], [-1.71, 2.51, 40.39], [-0.31, 0.23, 39.21], [-4.09, 3.53, 39.2], [-5.13, 1.9, 38.44], [-1.35, 1.85, 38.43], [-3.25, 4.16, 38.47], [-7.04, 4.16, 38.47], [-3.25, 0.87, 38.44], [-7.05, 2.88, 38.43], [-2.39, 3.52, 37.76], [-6.17, 0.24, 37.77], [-4.82, 2.54, 36.44], [-1.05, 1.21, 36.44], [-2.08, 4.13, 35.82], [-5.86, 4.19, 35.86], [-0.14, 1.83, 35.71], [-3.93, 1.93, 35.71], [-0.18, 3.12, 35.66], [-3.97, 0.63, 35.65], [-6.81, 1.19, 35.1], [-3.04, 2.56, 35.08]], "largest_force_eV_per_A": 0.058}, "notes_on_the_results": {"warnings": ["The calculated cell of GeSe differs in shape from its measured one by over 5%, so the fit and the strains may not be the real crystal's."]}, "run_times": ["structure search with the learned potential PET-MAD and D3 (110 atoms): 428 s on 16 vCPUs (AMD EPYC).", "r²SCAN+rVV10 potentials and edges of a bulk crystal in our DFT code, 2 runs (8 to 10 atoms): 5 to 7 s each on 16 vCPUs (AMD EPYC).", "HSE06 band edges of a bulk crystal in our DFT code, 2 runs (8 to 10 atoms): 6 to 10 s each on 16 vCPUs (AMD EPYC).", "r²SCAN+rVV10 relaxation of a slab in our DFT code, 3 runs (40 to 110 atoms): 32 to 244 s each on 16 vCPUs (AMD EPYC).", "r²SCAN+rVV10 single point of a slab in our DFT code, 3 runs (40 to 110 atoms): 26 to 194 s each on 16 vCPUs (AMD EPYC)."]}